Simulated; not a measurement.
{"formula": "Ga2O3", "space_group": "Pbcn", "property": "point defect", "of": {"defect": "Mg on Ga's site"}, "method": {"name": "HSE06 supercell at one k-point, with the atoms held where r²SCAN left them after a search in PBEsol, and corrected for its size", "program": "VASP 6.6.1, with our DFT code for the band gap and the permittivities, and pydefect 0.10.1 for the correction", "known_error": "Only two deep acceptors' levels were checked, which were 0.06 and 0.13 eV deeper than measured; it binds localised holes less deeply than our study in r²SCAN, by up to 2 eV in the widest gaps."}, "notes": ["Charges from +3 to −1 were calculated, in a supercell of 80 atoms whose images lie 10.0 Å apart. There, at one mean-value k-point, away from Γ, VASP relaxed 14 defect structures with PBEsol, and then, with r²SCAN, the best at each charge that the defect held. A relaxation stops, often at its first step in the second functional, once it is predicted to gain under 4 meV more in the first or 8 meV in the second, and that gain is counted. One that runs out of steps may have up to 50 meV left. The size correction (after Kumagai and Oba) uses a static permittivity of 13.2 to 19.3 by axis.", "This Mg has no valence electron left to give once the defect's charge is −1, so at +1 the further holes are on the host's atoms. Only the nearest neighbours are listed, so longer bonds may be left out.", "The remaining notes are on the crystal's structure and ground state.", "The gap in r²SCAN is typically 20 to 30% too narrow, by our tests."], "caution": "Some of these results are doubtful; see the notes after them.", "structure": {"cell": {"a": 7.351, "b": 4.996, "c": 5.11}, "sites": [["Ga", "8d", 0.1138, 0.2473, 0.0286], ["O", "4c", 0, 0.9525, 0.25], ["O", "8d", 0.1538, 0.3925, 0.3971]], "relaxed_in": "r²SCAN", "starting_structure": "a calculated one from the Materials Cloud three-dimensional crystals database, as copied in the data set Massive Atomic Diversity"}, "values": {"host_band_gap_eV": 4.3, "stable_charges": [1, -1], "transition_levels": [{"charges": "+1/-1", "above_valence_band_eV": 1.08, "below_conduction_band_eV": 3.21}]}, "ground_state": {"method": "r²SCAN", "program": "our DFT code", "energy_above_hull_meV_per_atom": 77, "magnetic_order": "none"}, "notes_on_the_results": {"notes": ["VASP then ran HSE06 on three of the defect's structures and on the perfect cell, with the atoms held. Those are the states that were stable in r²SCAN or might become so, and the hybrid hasn't tested any other charge. The valence-band top is the perfect cell's highest level, moved by r²SCAN's step from its k-point to the true top, and the gap of 4.3 eV is HSE06's by our DFT code.", "As the Fermi level rises through the gap, the defect's charge goes from +1 to −1. (+1/−1) lies 1.08 eV above the valence-band top and 3.21 eV below the conduction-band bottom. It takes more than one electron at once (negative U), and there the charge 0 lies 0.25 eV higher.", "Counting from the valence-band top, the study from r²SCAN's energies, in the same gap, has (+1/0) unsettled at 0.88 eV; (0/−1) at 1.17 eV. That study's energy at a charge of 0 isn't plain r²SCAN's, whose self-interaction tends to spread a carrier. The trapped hole's energy is taken from its orbital, as calculated in the same structure without that carrier.", "At a charge of −1, it has 6 O at 1.99 to 2.18 Å, where Ga had 6 O at 1.93 to 2.13 Å. At a charge of +1, it has 6 O at 1.95 to 2.07 Å, where Ga had 6 O at 1.93 to 2.13 Å, and lies 0.3 Å off the site, and two O have formed a bond of 1.53 Å.", "At a charge of +1, HSE06 leaves a force of 0.9 eV/Å, net of any in the perfect cell, on an atom, so that state might gain up to some tenths of an eV by relaxing. With self-interaction taken out, the study in r²SCAN traps a hole 1.17 eV from the valence-band top, at a charge of 0. Methods can differ by half an eV or more on such a carrier, even on one structure.", "HSE06 often makes so wide a gap too narrow, by a few tenths of an eV or, in the widest, by over 2 eV, so levels may lie further from one edge or both than is given, and one just inside the true gap may be missed.", "The remaining notes are on the crystal's structure and ground state.", "The crystal lies 77 meV per atom above another structure of this formula, a measured one (COD 2004987) in space group C2/m."]}, "run_times": {"this_property": ["Our DFT code, r²SCAN single point (20 atoms, 75 k-points): 8 s on 4 vCPUs (AMD EPYC).", "Our DFT code, HSE06 single point with band energies (20 atoms, 36 k-points, bands at 4 k-points): 67 s on 16 vCPUs (AMD EPYC).", "Our DFT code, r²SCAN single point with band energies (20 atoms, 96 k-points, bands at 4 k-points): 11 s on 4 vCPUs (AMD EPYC).", "Our DFT code, r²SCAN DFPT Γ-point phonons, permittivity and Born charges with their ground state (20 atoms, 75 k-points, further k-points of its own for the field's response): 37 s on 16 vCPUs (AMD EPYC).", "pydefect, finite-size charge corrections, 26 runs: 2 to 3 s each on 4 vCPUs (AMD EPYC), summing to 62 s.", "Its runs, timed or not, include those on the perfect crystal, and the semilocal search for the defect's structures."]}}